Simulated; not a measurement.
{"formula": "Ni5Zn4", "space_group": "I4/mmm", "property": "magnetic ground state among collinear orders", "method": {"name": "r²SCAN", "program": "dft", "known_error": "On metals of V to Ni other than oxides and halides in our tests, it told rightly whether a magnet has a net moment or is an antiferromagnet in 82 of 96, made strong magnets' net moments 14% too large on average, and gave moments to 13 of 22 that have no magnetic order. Its competing phases and elements may have used any of our builds. Put on one zero, their energies agreed within 0.13 meV per atom in nine of ten, but about one magnetic run in fifty ended in another state."}, "notes": ["The moments are spins alone, and a site's is that within a sphere whose radius is about 0.4 of its atom's shortest bond.", "A label such as Ni1 counts that element's sites, in the structure's order.", "Moments that are too large can reverse the polarisation's sign, as they do in iron.", "In our tests r²SCAN made most magnetic metals' net moments too large, a few by over half. A weak moment can be several times too large, and even a large one may not be real."], "caution": "Some of these results are doubtful; see the notes after them.", "values": {"magnetic_order": "ferromagnetic", "kind_of_order_is_decided_in_this_method": false, "net_moment_μB_per_formula_unit": 0.6, "magnetisation_T": 0.067, "site_moments_μB": {"Ni1": 0.16, "Ni2": 0.14}, "spin_polarisation_at_fermi_level_percent": -28, "list_of_orders": [{"order": "parallel spins", "energy_meV_per_magnetic_atom": 0}, {"order": "no moments", "energy_meV_per_magnetic_atom": 2.2}]}, "structure": {"cell": {"a": 7.553, "c": 3.662}, "sites": [["Ni", "2a", 0, 0, 0], ["Ni", "8h", 0.3352, 0.3352, 0], ["Zn", "8i", 0.3173, 0, 0]], "relaxed_in": "r²SCAN", "starting_structure": "a calculated one from the Alexandria database"}, "ground_state": {"method": "r²SCAN", "program": "dft", "energy_above_hull_meV_per_atom": 72}, "notes_on_the_results": {"notes": ["By their coarse meshes of k-points, the list's energies can be several meV off.", "The polarisation is averaged over about 0.1 eV, and is negative since it favours the minority spin.", "The magnetic order is undecided, since the lowest states are too close to rank with confidence. One of them has no moments, and the values are for another. DFT often gives a metal weak moments that the real one lacks, so this one's may not be real.", "This is the lowest state found from 11 collinear starts. The list's distances and energies, per Ni, are from rougher runs with fewer k-points, on the structure relaxed from parallel spins. With the two compared states relaxed and with the full k-points, the best other state lies 0.8 meV per Ni higher."]}}